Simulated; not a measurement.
{"formula": "Nd3Ni13B2", "space_group": "P6/mmm", "property": "relaxed structure and ground state", "method": {"name": "r²SCAN+rVV10", "program": "our DFT code", "in_general": "The crystal is relaxed with density functional theory in our DFT code, a plane-wave PAW code, using r²SCAN+rVV10, with spin. That is r²SCAN, a meta-GGA functional, with the nonlocal rVV10 term for dispersion forces. DFT starts from a learned potential's guess (PET-MAD or PET-OMat) where that lies near the starting structure, and from the starting structure too where the guess goes far. A few collinear magnetic orders are tried wherever a moment survives, and the relaxation keeps the starting symmetry unless such an order lowers it. All this is at 0 K, for perfectly ordered crystals, without zero-point energy, spin–orbit coupling or a Hubbard U.", "caveats": ["In our tests, without rVV10, r²SCAN made most magnetic metals' net moments too large, a few by over half. A weak moment can be several times too large, and even a large one may not be real.", "Holding 4f in the core leaves false steps in formation energy. Beyond La's own error against measurement, our sesquioxides in plain r²SCAN are bound too weakly by 0.4 eV for each Pr, 0.25 for Nd and 0.1 for Sm, and too strongly by up to 0.1 for Tb to Er and 0.2 for Tm.", "The steps are smaller in alloys. The energy above competing phases mostly cancels these steps. A frozen 4f shell overstates the lanthanides' contraction. In our r²SCAN tests against measured cells, insulators' volumes were typically 2% too large with Pr or Nd and 1 to 2% too small with Dy to Tm, against 0.5% too large with Y, La or Lu.", "Our PAW files hold the 4f electrons of Nd in the core, as those of a trivalent ion, so its 4f moments and levels are left out unless a method treats that shell by name."]}, "notes": ["Nd is calculated as trivalent, with its 4f electrons held in the core, so their moment and levels are left out. Its PAW file is pslibrary's, regenerated by Quantum ESPRESSO 7.5's atomic code with an added f projector that was set by agreement with VASP.", "Holding 4f in the core leaves false steps in formation energy. Beyond La's own error against measurement, our sesquioxides in plain r²SCAN are bound too weakly by 0.4 eV for each Pr, 0.25 for Nd and 0.1 for Sm, and too strongly by up to 0.1 for Tb to Er and 0.2 for Tm. Gd's and Lu's, with 4f in the valence, are 0.15 and 0.2 too weak on that scale. The steps are smaller in alloys. The energy above competing phases mostly cancels these steps. A frozen 4f shell overstates the lanthanides' contraction. In our r²SCAN tests against measured cells, insulators' volumes were typically 2% too large with Pr or Nd and 1 to 2% too small with Dy to Tm, against 0.5% too large with Y, La or Lu.", "In our tests, without rVV10, r²SCAN made most magnetic metals' net moments too large, a few by over half. A weak moment can be several times too large, and even a large one may not be real."], "values": {"volume_Å3_per_atom": 12.85, "density_g_per_cm3": 8.74, "formation_energy_eV_per_atom": -0.345, "band_gap_eV": 0.0, "magnetic_order_without_4f_moments": "antiferromagnetic", "net_spin_moment_without_4f_moments_μB_per_formula_unit": 0.0, "largest_atomic_spin_moment_without_4f_moments_μB": 0.48}, "structure": {"cell": {"a": 4.974, "c": 10.795}, "sites": [["Nd", "1a", 0, 0, 0], ["Nd", "2e", 0, 0, 0.3275], ["Ni", "3g", 0.5, 0, 0.5], ["Ni", "4h", "1/3", "2/3", 0.3197], ["Ni", "6i", 0.5, 0, 0.1335], ["B", "2c", "1/3", "2/3", 0]], "relaxed_in": "r²SCAN+rVV10", "starting_structure": "a measured one from the Crystallography Open Database", "before_relaxation": {"space_group": "P6/mmm", "cell": {"a": 5.005, "c": 10.904}, "sites": [["Nd", "1a", 0, 0, 0], ["Nd", "2e", 0, 0, 0.328], ["Ni", "3g", 0.5, 0, 0.5], ["Ni", "4h", "1/3", "2/3", 0.323], ["Ni", "6i", 0.5, 0, 0.134], ["B", "2c", "1/3", "2/3", 0]]}}, "measured": ["Measured at an unlisted temperature: a = 5.005 Å and c = 10.904 Å (Dopovidi Akademii Nauk Ukrains'koi RSR, Seriya A: Fiziko-Matematichni Ta Tekhnichni Nauki 43, 87, 1981; COD 1510785). The relaxed volume is 2.2% smaller. In the measured cell, the relaxed fractional coordinates put every atom within 0.04 Å of its measured place."], "notes_on_the_results": {"notes": ["Relaxed Nd₃Ni₁₃B₂: space group P6/mmm, 18 atoms in the primitive cell, 12.85 Å³ per atom, 8.74 g/cm³", "Neighbours: Nd1 has 6 B at 2.87 Å, 12 Ni at 2.87 Å and 2 Nd at 3.54 Å. Nd2 has 18 Ni (6 at 2.87, 6 at 3.11 and 6 at 3.25 Å) and 2 Nd at 3.54 and 3.72 Å. Ni1 has 8 Ni (4 at 2.42 and 4 at 2.49 Å) and 4 Nd at 3.11 Å [icosahedron]. Ni2 has 9 Ni (3 at 2.42, 3 at 2.47 and 3 at 2.87 Å) and 3 Nd at 2.87 Å. Ni3 has 2 B at 2.03 Å (90° apart), 6 Ni (2 at 2.47 and 4 at 2.49 Å) and 4 Nd (2 at 2.87 and 2 at 3.25 Å) [1 more Ni at 2.88 Å]. B has 6 Ni at 2.03 Å and 3 Nd at 2.87 Å [BNi₆Nd₃ tricapped trigonal prism].", "Formation energy: −0.345 eV per atom, from double hcp Nd (space group P6_3/mmc), ferromagnetic fcc Ni (space group Fm-3m) and α-rhombohedral B (space group R-3m).", "Magnetism: undecided, since the lowest states are too close to rank with confidence. One has a net moment of 2.0 μB per formula unit, and the results here are for another, which is antiferromagnetic, with no net moment. Spins are parallel out to 6.58 Å, and opposed in all of the Ni2–Ni2 pairs at 6.90 Å and in none at 6.94 Å. The spins form (001) layers 1.9 to 6.9 Å apart, three up and three down. The moments within atomic spheres, whose radii are about 0.4 of each atom's shortest bond and so grow with it, are Nd2 ±0.05, Ni1 ±0.48, Ni2 ±0.30, Ni3 ±0.10 μB. DFT often gives a metal weak moments that the real one lacks, so these may not be real. Nd's 4f moment is left out, since its 4f electrons are held in the core.", "This is the lowest state found from 22 collinear starts. On the structure relaxed from parallel spins, rougher runs with fewer k-points give the states these energies in meV per magnetic atom, by the share of pairs that are opposed: this order (none of Ni1–Ni1 at 4.97 Å, all of Ni2–Ni2 at 6.90 Å and none at 6.94 Å), −1.5; parallel, 0; 2/3 of Ni1–Ni1 at 4.97 Å (0.4 μB on only 1/7 of the Ni), +17.6. With the full k-points, and relaxed only where that promised a gain, this state lies 2.6 meV per magnetic atom below parallel spins. Relaxing this order promised next to no gain, so its structure is the one to which the parallel start relaxed. The list leaves out the state without moments, which lies at +21. The atoms that count as magnetic here are 54% of the Ni.", "Band gap (r²SCAN+rVV10): none, so it is a metal. The density of states at the Fermi level, averaged over about 0.1 eV, is 0.51 per eV per atom."]}, "run_times": {"this_calculation": ["The learned potential PET-OMat, first guess at the structure, which DFT may not use (18 atoms): 7 s on 4 vCPUs (AMD EPYC).", "Our DFT code, r²SCAN+rVV10 single point, 2 runs (18 atoms): 12 s (196 k-points, light settings) and 19 s (75 k-points, spin-polarised) on 4 vCPUs (AMD EPYC).", "Our DFT code, r²SCAN+rVV10 single point, 14 runs (spin-polarised): from 7 s (18 atoms, 196 k-points, light settings) to 60 s (36 atoms, 300 k-points) on 16 vCPUs, summing to 5.0 min.", "Our DFT code, r²SCAN+rVV10 relaxation (18 atoms, 256 k-points, spin-polarised, 5 steps): 39 s on 16 vCPUs (Intel Xeon).", "Our DFT code, r²SCAN+rVV10 single point, 11 runs (spin-polarised, light settings): from 49 s (36 atoms, 98 k-points) to 2.2 min (18 atoms, 196 k-points) on 16 vCPUs, summing to 15 min.", "Our DFT code, r²SCAN+rVV10 single point with band energies (36 atoms, 300 k-points, bands at 66 k-points, spin-polarised): 99 s on 16 vCPUs (Intel Xeon).", "Together these used 5.9 vCPU-hours."]}}